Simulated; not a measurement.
{"formula": "SrSn2Se4", "space_group": "Pnma", "property": "Mössbauer parameters", "of": {"nucleus": "119Sn"}, "method": {"name": "r²SCAN+rVV10", "program": "dft", "known_error": "In our tests its isomer shifts missed 27 measured ones by 0.12 mm/s on average, and its splittings were typically a quarter off, and too large for tin(II)."}, "notes": ["The parameters are for atoms at rest. Velocities are for the γ ray of 23.87 keV. The splitting has the sign of eQVzz, for the excited level's tabulated quadrupole moment Q of −132 mb (Stone, IAEA, INDC(NDS)-0833, 2021). A site's number counts its element's sites in the structure's order.", "The isomer shift is against CaSnO₃ or SnO₂, from the density at the nucleus by a straight line that is fitted to the measured shifts of 27 sites. How well it ranks similar crystals hasn't been tested.", "Spin–orbit coupling is left out, which can move the gradients at and beside Sn. In our tests it moved some heavy elements' by next to nothing, and Bi's in Bi₂Se₃ by over half."], "caution": "The crystal's structure or ground state is in some doubt; see the notes after the results.", "structure": {"cell": {"a": 14.968, "b": 8.788, "c": 6.957}, "sites": [["Sr", "4c", 0.229, 0.25, 0.4789], ["Sn", "4a", 0, 0, 0], ["Sn", "4c", 0.4119, 0.25, 0.9038], ["Se", "4c", 0.0673, 0.25, 0.7459], ["Se", "4c", 0.4131, 0.25, 0.265], ["Se", "8d", 0.1662, 0.5261, 0.2429]], "relaxed_in": "r²SCAN+rVV10", "starting_structure": "a calculated one from the Alexandria database"}, "values": {"sites": {"Sn1": {"isomer_shift_mm_per_s": 3.99, "quadrupole_splitting_mm_per_s": -0.33, "Vzz_1e21_V_per_m2": 3.71, "asymmetry": 0.69, "Vzz_axis": "at 84° to its shortest bond (to Se)"}, "Sn2": {"isomer_shift_mm_per_s": 1.53, "quadrupole_splitting_mm_per_s": 0.24, "Vzz_1e21_V_per_m2": -2.8, "asymmetry": 0.29, "Vzz_axis": "along c (towards a neighbouring Se)"}}, "mean_isomer_shift_mm_per_s": 2.76}, "ground_state": {"method": "r²SCAN+rVV10", "program": "dft", "energy_above_hull_meV_per_atom": 66, "magnetic_order": "none"}, "notes_on_the_results": {"notes": ["By Löwdin's projections, Sn1's valence shell holds 1.93 s and 1.62 p electrons, of which the p orbital along the axis of Vzz holds 0.52 electrons, and the two across it 0.55 each on average; Sn2's valence shell holds 1.23 s and 2.02 p electrons, of which the p orbital along the axis of Vzz holds 0.69 electrons, and the two across it 0.67 each on average. These counts move charge from anions to cations, so they compare only between sites with like neighbours, and to about 0.03 electron. In our tests an imbalance of under 0.2 electron followed the gradient poorly. In a few test crystals an s electron was worth about +3.6 mm/s of shift, and a p electron −0.4.", "The remaining notes are on the crystal's structure and ground state.", "Another structure of this formula, in space group Fdd2, lies 19 meV per atom below the crystal.", "At its size, the gap in r²SCAN+rVV10 is typically 20 to 40% too narrow, by our tests, and can be under half the real one."]}, "run_times": {"this_property": ["r²SCAN+rVV10 single point with electric field gradients (28 atoms, 48 k-points): 30 s on 16 vCPUs (AMD EPYC).", "r²SCAN+rVV10 single point (28 atoms, 48 k-points): 48 s on 16 vCPUs (AMD EPYC).", "Together these used 21 vCPU-minutes."]}}